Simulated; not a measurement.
{"formula": "FeV(P2O7)2", "space_group": "P1", "property": "altermagnetism and spin splitting", "method": {"name": "r²SCAN+U (U = 2.5 eV on Fe and 1 eV on V)", "program": "dft", "known_error": "Its classing of a given order agreed with a second analysis for all 137 antiferromagnets in our tests, so it is as sure as the calculated order and structure."}, "notes": ["The remaining notes are on the crystal's structure and ground state.", "In our tests on oxides, the gap in r²SCAN with a U missed measured ones by 0.5 eV on average, and was about as often too wide as too narrow.", "r²SCAN+U can choose the wrong magnetic order, or give one to a crystal that really has none."], "values": {"is_altermagnet": false, "largest_spin_moment_within_a_sphere_μB": 4.09}, "structure": {"cell": {"a": 4.811, "b": 6.958, "c": 7.948, "alpha": 89.51, "beta": 89.06, "gamma": 74.05}, "sites": [["Fe", "1a", -0.0037, 0.0012, 0.0007], ["V", "1a", 0.4274, 0.5402, 0.4986], ["P", "1a", 0.4546, 0.1588, 0.76], ["P", "1a", 0.6017, 0.7633, 0.1792], ["P", "1a", 0.8202, 0.7726, 0.6864], ["P", "1a", 0.9845, 0.3775, 0.2637], ["O", "1a", 0.0748, 0.1876, 0.168], ["O", "1a", 0.0661, 0.7096, 0.5561], ["O", "1a", 0.1824, 0.1034, 0.8024], ["O", "1a", 0.2477, 0.4401, 0.3229], ["O", "1a", 0.3655, 0.8015, 0.0536], ["O", "1a", 0.386, 0.3458, 0.6434], ["O", "1a", 0.4827, 0.7369, 0.3594], ["O", "1a", 0.6153, 0.6388, 0.6695], ["O", "1a", 0.6453, 0.9923, 0.6321], ["O", "1a", 0.6335, 0.183, 0.9068], ["O", "1a", 0.782, 0.3752, 0.4165], ["O", "1a", 0.781, 0.9078, 0.1866], ["O", "1a", 0.8077, 0.5438, 0.1395], ["O", "1a", 0.9242, 0.7759, 0.8615]], "relaxed_in": "r²SCAN+U (U = 2.5 eV on Fe and 1 eV on V)", "starting_structure": "a calculated one from the Materials Project"}, "ground_state": {"method": "r²SCAN+U", "program": "dft", "energy_above_hull_meV_per_atom": 27, "magnetic_order": "antiferromagnetic"}, "notes_on_the_results": {"notes": ["In the calculated order, spins are opposed in all of the Fe–Fe pairs at 4.81 Å. The real crystal's pattern can be another.", "It isn't an altermagnet, since a translation takes one spin's atoms to the other's, which makes the two spins' bands the same at every k-point. None of the orders that were searched is one."]}}